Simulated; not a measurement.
{"formula": "Hf3N4", "space_group": "I-43d", "property": "point defect", "of": {"defect": "P on N's site"}, "method": {"name": "DD-RSH-CAM supercell at one k-point, with the atoms held where r²SCAN left them after a search in PBEsol, and corrected for its size", "program": "VASP 6.6.1, with our DFT code for the band gap and the permittivities, and pydefect 0.10.1 for the correction", "known_error": "This sort of defect wasn't checked systematically, but donors' levels deeper than 0.1 eV were 0.4 eV from measured ones on average, and anion vacancies' 0.2 eV."}, "notes": ["An electron that might trap itself beside it wasn't sought. Only the nearest neighbours are listed, so longer bonds may be left out.", "The remaining notes are on the crystal's structure and ground state.", "The measured crystal that matches it was made under high pressure, and may be only metastable at normal pressure.", "A real form can lie above another if it is made at high pressure or temperature. DFT can also misrank two forms, as r²SCAN puts rutile above anatase, and hcp Co above bcc.", "The gap in r²SCAN is typically 20 to 30% too narrow, by our tests.", "With spin–orbit coupling a gap in r²SCAN is usually too narrow, so it needn't be nearer the real one than the gap without."], "caution": "The crystal's structure or ground state is in some doubt; see the notes after the results.", "structure": {"cell": {"a": 6.708}, "sites": [["Hf", "12a", 0.375, 0, 0.25], ["N", "16c", 0.0649, 0.0649, 0.0649]], "relaxed_in": "r²SCAN", "starting_structure": "a measured one from the Crystallography Open Database"}, "values": {"host_band_gap_eV": 1.87, "stable_charges": [2, 0], "transition_levels": [{"charges": "+2/0", "above_valence_band_eV": 0.52, "below_conduction_band_eV": 1.36}]}, "ground_state": {"method": "r²SCAN", "program": "our DFT code", "energy_above_hull_meV_per_atom": 87, "magnetic_order": "none"}, "notes_on_the_results": {"notes": ["Charges from +2 to −2 were calculated, in a supercell of 56 atoms whose images lie 9.5 Å apart. There, at one mean-value k-point, away from Γ, VASP relaxed 14 defect structures with PBEsol, and then, with r²SCAN, the best at each charge that the defect held. A relaxation stops, often at its first step in the second functional, once it is predicted to gain under 4 meV more in the first or 8 meV in the second, and that gain is counted. One that runs out of steps may have up to 50 meV left. The size correction (after Kumagai and Oba) uses a static permittivity of 41.", "VASP then ran DD-RSH-CAM on three of the defect's structures and on the perfect cell, with the atoms held. Those are the states that were stable in r²SCAN or might become so, and the hybrid hasn't tested any other charge. The valence-band top is the perfect cell's highest level, moved by r²SCAN's step from its k-point to the true top, and the gap of 1.9 eV is DD-RSH-CAM's by our DFT code. These values leave out spin–orbit coupling, which narrows the ground state's gap by 0.11 eV. DD-RSH-CAM's share of exact exchange falls from 100% at short range to 10% at long range, which is the inverse of the crystal's electronic permittivity, and is half way between at 0.3 Å. Where a band edge is made of d levels whose shell isn't full, DD-RSH-CAM's gap can be far too wide: by 1 to 3 eV in the monoxides from MnO to NiO (Liu et al., 2020, J. Phys.: Condens. Matter 32, 015502). In our tests it is 0.7 eV too wide in TiO₂, whose shell is empty, and in LiCoO₂, whose cobalt has no moment, it is 6.5 eV where HSE06 gives 4.2.", "As the Fermi level rises through the gap, the defect's charge goes from +2 to 0. (+2/0) lies 0.52 eV above the valence-band top and 1.36 eV below the conduction-band bottom. It takes more than one electron at once (negative U), and there the charge +1 lies 0.34 eV higher. No negative state was found to be stable in the gap.", "Counting from the valence-band top, the study from r²SCAN's energies, in HSE06's gap of 1.9 eV, has (+2/0) at 0.50 eV. That puts (+2/0) 1.45 eV below HSE06's conduction-band bottom.", "At a charge of 0, it has 6 Hf at 2.42 to 2.50 Å and 4 N at 2.64 to 2.86 Å, where N had 6 Hf at 2.19 to 2.46 Å and 4 N at 2.63 to 2.90 Å. At a charge of +2, it has 3 N at 1.81 to 2.82 Å and 4 Hf at 2.39 to 2.62 Å, where N had 6 Hf at 2.19 to 2.46 Å and 3 N at 2.63 Å (of which 2 Hf are now 2.49 to 2.60 Å away), and lies 0.3 Å off the site.", "The remaining notes are on the crystal's structure and ground state.", "The crystal lies 87 meV per atom above another structure of this formula, one from OQMD in space group C2/m."]}, "run_times": {"this_property": ["Our DFT code, r²SCAN DFPT permittivity and Born charges with their ground state (14 atoms, 6×6×6 k-mesh, further k-points of its own for the field's response): 16 s on 16 vCPUs (AMD EPYC).", "Our DFT code, RPA@r²SCAN dielectric matrix at one q-point with its ground state (14 atoms, 2×2×2 k-mesh, 630 empty bands, 150 eV screening cutoff): 13 s on 16 vCPUs (AMD EPYC).", "Our DFT code, DD-RSH-CAM single point (14 atoms, 5×5×5 k-mesh): 49 s on 16 vCPUs (AMD EPYC).", "Our DFT code, DD-RSH-CAM's screened stand-in single point with band energies (14 atoms, 5×5×5 k-mesh, bands at 1 k-point): 79 s on 16 vCPUs (AMD EPYC).", "Our DFT code, HSE06 single point with band energies (14 atoms, 5×5×5 k-mesh, bands at 1 k-point): 54 s on 16 vCPUs (AMD EPYC).", "Our DFT code, r²SCAN single point with band energies (14 atoms, 5×5×5 k-mesh, bands at 4 k-points): 10 s on 4 vCPUs (AMD EPYC).", "Our DFT code, r²SCAN DFPT Γ-point phonons, permittivity and Born charges with their ground state (14 atoms, 6×6×6 k-mesh, further k-points of its own for the field's response): 65 s on 16 vCPUs (AMD EPYC).", "pydefect, finite-size charge corrections, 17 runs: 2 to 3 s each on 4 vCPUs (AMD EPYC), summing to 38 s.", "Its runs, timed or not, include those on the perfect crystal, and the semilocal search for the defect's structures."]}}